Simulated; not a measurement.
{"formula": "RaY2Si3O10", "space_group": "P2_1/m", "property": "electric field gradients and quadrupole couplings", "method": {"name": "r²SCAN", "program": "dft", "known_error": "In our tests on 74 crystals, 83 quadrupole couplings of various elements lay typically 10% from the measured ones, and within 25% four times in five, though small ones can be far off."}, "notes": ["The gradients are for atoms at rest. Vzz is the tensor's principal value of largest size. A coupling is the size of eQVzz/h, for the isotope's tabulated quadrupole moment Q (Stone, IAEA, INDC(NDS)-0833, 2021). A site's number counts its element's sites in the structure's order.", "We haven't compared a gradient at Ra with measurement, so the known error doesn't cover it.", "The values leave out spin–orbit coupling.", "The remaining notes are on the crystal's structure and ground state.", "Nearly all the compounds of Ra from which the hull is built are copies of like elements' compounds, so a missing competing phase is likelier than usual.", "The gap in r²SCAN is typically 20 to 30% too narrow, by our tests."], "caution": "Some of these results are doubtful; see the notes after them.", "structure": {"cell": {"a": 5.417, "b": 12.349, "c": 6.899, "beta": 106.95}, "sites": [["Ra", "2e", 0.2397, 0.25, 0.4702], ["Y", "4f", 0.1531, 0.5995, 0.1845], ["Si", "2e", 0.4223, 0.25, 0.0047], ["Si", "4f", 0.3063, 0.5619, 0.7186], ["O", "2e", 0.1272, 0.25, 0.8601], ["O", "2e", 0.6334, 0.25, 0.8812], ["O", "4f", 0.0982, 0.5518, 0.8497], ["O", "4f", 0.1723, 0.6212, 0.5054], ["O", "4f", 0.4384, 0.0525, 0.7006], ["O", "4f", 0.4561, 0.1439, 0.1527]], "relaxed_in": "r²SCAN", "starting_structure": "a guess, made by putting other elements into another crystal's structure, with its cell estimated from like compounds, by learned potentials and a fit to DFT's volumes"}, "values": {"sites": {"Ra": {"Vzz_1e21_V_per_m2": 21.2, "asymmetry": 0.29}, "Y": {"Vzz_1e21_V_per_m2": 4.59, "asymmetry": 0.8}, "Si1": {"Vzz_1e21_V_per_m2": 1.76, "asymmetry": 0.96}, "Si2": {"Vzz_1e21_V_per_m2": 3.35, "asymmetry": 0.66}, "O1": {"Vzz_1e21_V_per_m2": 4.42, "asymmetry": 0.16, "Vzz_axis": "towards a neighbouring Si", "isotope": "17O", "quadrupole_coupling_size_MHz": 2.74, "highest_NQR_line_MHz": 0.817}, "O2": {"Vzz_1e21_V_per_m2": 4.95, "asymmetry": 0.12, "Vzz_axis": "towards a neighbouring Si", "isotope": "17O", "quadrupole_coupling_size_MHz": 3.06, "highest_NQR_line_MHz": 0.916}, "O3": {"Vzz_1e21_V_per_m2": 4.4, "asymmetry": 0.09, "Vzz_axis": "towards a neighbouring Si", "isotope": "17O", "quadrupole_coupling_size_MHz": 2.72, "highest_NQR_line_MHz": 0.816}, "O4": {"Vzz_1e21_V_per_m2": 4.35, "asymmetry": 0.17, "Vzz_axis": "towards a neighbouring Si", "isotope": "17O", "quadrupole_coupling_size_MHz": 2.69, "highest_NQR_line_MHz": 0.803}, "O5": {"Vzz_1e21_V_per_m2": 4.5, "asymmetry": 0.36, "Vzz_axis": "towards a neighbouring Si", "isotope": "17O", "quadrupole_coupling_size_MHz": 2.79, "highest_NQR_line_MHz": 0.816}, "O6": {"Vzz_1e21_V_per_m2": 7.84, "asymmetry": 0.39, "Vzz_axis": "at 21° to its shortest bond (to Si)", "isotope": "17O", "quadrupole_coupling_size_MHz": 4.85, "highest_NQR_line_MHz": 1.42}}}, "ground_state": {"method": "r²SCAN", "program": "dft", "energy_above_hull_meV_per_atom": 0, "magnetic_order": "none"}, "notes_on_the_results": {"notes": ["By Löwdin's projections, O2's p orbital along the axis of Vzz holds 1.63 electrons, and the two across it 1.75 each on average; O5's p orbital along the axis of Vzz holds 1.63 electrons, and the two across it 1.75 each on average; O6's p orbital along the axis of Vzz holds 1.59 electrons, and the two across it 1.80 each on average. These counts move charge from anions to cations, so they compare only between sites with like neighbours, and to about 0.03 electron. In our tests such counts followed large changes of a gradient, but not always those of about 10%.", "Where the asymmetry is near 1, Vzz's sign and axis say little."]}, "run_times": {"this_property": ["r²SCAN single point with electric field gradients (32 atoms, 105 k-points): 16 s on 16 vCPUs (Intel Xeon).", "r²SCAN single point (32 atoms, 105 k-points): 32 s on 16 vCPUs (Intel Xeon).", "Together these used 13 vCPU-minutes."]}}